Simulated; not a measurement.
{"formula": "C8H12BGaIN4S2", "space_group": "C2/m", "property": "Bader charges", "method": {"name": "r²SCAN+rVV10, with Bader's analysis of the density", "program": "our DFT code", "known_error": "In our tests on over 100 crystals, our DFT code's and VASP's mean charges of an element differed by 0.01 e in the median, and by about 0.3 e at most, in perchlorates, where our DFT code's match a calculation with all the electrons."}, "notes": ["Sites are numbered by element in the order of the structure's list, and are given only where an element's atoms differ by 0.05 e or more.", "A Bader charge is not an oxidation state: in a salt it's usually smaller, and in an alloy it also counts how the atoms share the space.", "Our own script averages the atoms' charges, and gives any maximum of the density on a bond between two like atoms of a non-metal or metalloid to those atoms.", "The values leave out spin–orbit coupling.", "The remaining notes are on the crystal's structure and ground state.", "In a crystal of molecules, the gap in r²SCAN+rVV10 was typically 35 to 45% narrower than by G₀W₀ in our tests."], "values": {"mean_charges_e": {"Ga": 0.86, "B": 2.06, "C": 0.49, "N": -1.39, "H": -0.03, "S": -0.21, "I": -0.51}, "charges_of_unlike_sites_e": {"C1": 0.32, "C2": 0.4, "C3": 0.42, "C4": 0.84, "N1": -1.32, "N2": -1.47, "H1": -0.64, "H2": -0.63, "H3": 0.13, "H4": 0.06, "H5": 0.07, "H6": 0.08, "H7": 0.11}, "mean_basin_volumes_Å3": {"Ga": 16.4, "B": 2.5, "C": 9.3, "N": 11.4, "H": 7.2, "S": 28.6, "I": 52.3}}, "structure": {"cell": {"a": 12.106, "b": 11.786, "c": 11.048, "beta": 121.26}, "sites": [["Ga", "4i", 0.115, 0, 0.0488], ["B", "4i", 0.278, 0, 0.4619], ["C", "8j", 0.0148, 0.3372, 0.1671], ["C", "8j", 0.0543, 0.2418, 0.388], ["C", "8j", 0.1248, 0.1511, 0.4658], ["C", "8j", 0.1579, 0.1701, 0.2887], ["N", "8j", 0.0757, 0.2526, 0.2785], ["N", "8j", 0.1891, 0.1071, 0.404], ["H", "4i", 0.3263, 0, 0.5892], ["H", "4i", 0.3549, 0, 0.424], ["H", "8j", -0.0093, 0.2997, 0.3979], ["H", "8j", -0.032, 0.3988, 0.1991], ["H", "8j", 0.0876, 0.379, 0.1528], ["H", "8j", 0.0574, 0.2969, 0.9316], ["H", "8j", 0.1354, 0.1147, 0.5608], ["S", "8j", 0.2191, 0.1613, 0.1783], ["I", "4i", 0.1888, 0, 0.8652]], "relaxed_in": "r²SCAN+rVV10", "starting_structure": "a measured one from the Crystallography Open Database"}, "ground_state": {"method": "r²SCAN+rVV10", "program": "our DFT code", "energy_above_hull_meV_per_atom": 263, "magnetic_order": "none"}, "run_times": {"this_property": ["Our DFT code, r²SCAN+rVV10 single point with Bader charges (58 atoms, 60 k-points): 34 s on 16 vCPUs (AMD EPYC)."]}}